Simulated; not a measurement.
{"formula": "Cu2ZnSnSeS3", "space_group": "P1", "property": "point defect", "of": {"defect": "N on S's site", "site": ["S", "1a", 0.1143, 0.6496, 0.7428]}, "method": {"name": "HSE06 supercell at one k-point, with the atoms held where r²SCAN left them after a search in PBEsol, and corrected for its size", "program": "VASP 6.6.1, with our DFT code for the band gap and the permittivities, our DFT code for the step to the valence-band top, and pydefect 0.10.1 for the correction", "known_error": "Only two deep acceptors' levels were checked, which were 0.06 and 0.13 eV deeper than measured; it binds localised holes less deeply than our study in r²SCAN, by up to 2 eV in the widest gaps. Any check of this hybrid's levels against measurement, here or in the notes, used r²SCAN's step from the supercell's highest filled level to the valence-band top. None was repeated with the hybrid's own step, which is used here. That step is calculated in our DFT code, and is taken to be the same in VASP."}, "notes": ["Only the nearest neighbours are listed, so longer bonds may be left out.", "The remaining notes are on the crystal's structure and ground state.", "r²SCAN puts Cu's and Ag's filled d levels too high, so such a compound's gap is typically 0.6 to 1.1 eV too narrow, and can close."], "values": {"host_band_gap_eV": 1.16, "stable_charges": [0, -1], "further_charges_may_be_stable": true, "transition_levels": [{"charges": "0/-1", "above_valence_band_eV": 0.3, "below_conduction_band_eV": 0.86}]}, "structure": {"cell": {"a": 5.484, "b": 5.479, "c": 6.722, "alpha": 114.16, "beta": 114.22, "gamma": 89.84}, "sites": [["Cu", "1a", 0, 0, 0], ["Cu", "1a", 0.2061, 0.736, 0.4715], ["Zn", "1a", 0.4732, 0.5179, 0.9916], ["Sn", "1a", 0.7311, 0.2601, 0.4845], ["Se", "1a", 0.5979, 0.1151, 0.7468], ["S", "1a", 0.1143, 0.6496, 0.7428], ["S", "1a", 0.3364, 0.3847, 0.2277], ["S", "1a", 0.8604, 0.8702, 0.2272]], "relaxed_in": "r²SCAN", "starting_structure": "a calculated one from the Materials Project"}, "ground_state": {"method": "r²SCAN", "program": "our DFT code", "energy_above_hull_meV_per_atom": 13, "magnetic_order": "none"}, "notes_on_the_results": {"notes": ["Charges from +1 to −1 were calculated, in a supercell of 48 atoms whose images lie 10.3 Å apart. There, at one mean-value k-point, away from Γ, VASP relaxed eleven defect structures with PBEsol, and then, with r²SCAN, the best at each charge that the defect held. A relaxation stops, often at its first step in the second functional, once it is predicted to gain under 4 meV more in the first or 8 meV in the second, and that gain is counted. One that runs out of steps may have up to 50 meV left. The size correction (after Kumagai and Oba) uses a static permittivity of 11.3 to 12.0 by axis, from our DFT code's perturbation theory with r²SCAN. That functional gives this crystal a direct gap of only 0.37 eV, so the permittivity is a rough one, from a coarse k-mesh that avoids the points of high symmetry. Of three sites it is on the one that is lowest at a charge of −1, by 0.04 and 0.05 eV in PBEsol. Its other charges were started only there, and on another site its levels may differ.", "VASP then ran HSE06 on three of the defect's structures and on the perfect cell, with the atoms held. Those are the states that were stable in r²SCAN or might become so, and the hybrid hasn't tested any other charge. The valence-band top is the perfect cell's highest level, moved by HSE06's own step from its k-point to the true top, and the gap of 1.2 eV is HSE06's by our DFT code. These values leave out spin–orbit coupling, which hardly changes the ground state's gap. The step from the perfect cell's highest filled level to the valence-band top is 0.41 eV, by two HSE06 runs in our DFT code on r²SCAN's structures: the perfect supercell at its one k-point, and the crystal's own cell on a k-mesh. Having only one k-point shifts that level, usually downwards through the exact exchange, and counting the step from it cancels that error.", "As the Fermi level rises through the gap, the defect's charge goes from 0 to −1. (0/−1) lies 0.30 eV above the valence-band top and 0.86 eV below the conduction-band bottom. No positive state was found to be stable in the gap (but no starting structure put a second hole into the first one's distortion).", "Counting from the valence-band top, the study from r²SCAN's energies, in the same gap, has (0/−1) at 0.25 eV. That study's energy at a charge of 0 isn't plain r²SCAN's, whose self-interaction tends to spread a carrier. The trapped hole's energy is taken from its orbital, as calculated in the same structure without that carrier. Not all of that study's levels are settled.", "At a charge of −1, it has 2 Cu at 1.97 Å, 1 Zn at 1.96 Å and 1 Sn at 2.04 Å, where S had 2 Cu at 2.29 Å, 1 Zn at 2.34 Å and 1 Sn at 2.45 Å. At a charge of 0, with one unpaired electron and 77% of the atoms' spin on two Cu and one N, it has 2 Cu at 1.95 Å, 1 Zn at 1.98 Å and 1 Sn at 2.06 Å, where S had 2 Cu at 2.29 Å, 1 Zn at 2.34 Å and 1 Sn at 2.45 Å."]}, "run_times": {"this_property": ["Our DFT code, r²SCAN single point (8 atoms, 72 k-points): 13 s on 4 vCPUs (AMD EPYC).", "Our DFT code, HSE06 single point with band energies (8 atoms, 100 k-points, bands at 2 k-points): 2.4 min on 16 vCPUs (AMD EPYC).", "Our DFT code, r²SCAN single point with band energies (8 atoms, 160 k-points, bands at 4 k-points): 27 s on 4 vCPUs (AMD EPYC).", "Our DFT code, r²SCAN DFPT permittivity and Born charges with their ground state (8 atoms, 4×4×4 k-mesh): 95 s on 16 vCPUs (AMD EPYC).", "Our DFT code, r²SCAN DFPT Γ-point phonons with their ground state (8 atoms, 4×4×4 k-mesh): 40 s on 16 vCPUs (AMD EPYC).", "pydefect, finite-size charge corrections, 16 runs: 2 to 3 s each on 4 vCPUs, summing to 35 s.", "Our DFT code, HSE06 single point of the perfect supercell for the step to the valence-band top (48 atoms, 1 k-point): 43 s on 16 vCPUs (Intel Xeon).", "Our DFT code, HSE06 single point with band edges for the step to the valence-band top (8 atoms, 125 k-points): 12 s on 16 vCPUs (Intel Xeon).", "Its runs, timed or not, include those on the perfect crystal, and the semilocal search for the defect's structures."]}}